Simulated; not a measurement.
{"formula": "TaRhCuGa", "space_group": "F-43m", "property": "band gap", "method": {"name": "HSE06, without phonons or spin–orbit coupling, but for the values that name the coupling", "program": "dft", "known_error": "In our tests on 13 compounds of Ru, Rh or Os without moments, to which it gave under 2.3 eV, HSE06's gap was always wider than the measured one, by 0.35 eV on average."}, "notes": ["HSE06's band edges were sought on its k-mesh, at points where the ground state's bands lie at or near their edges, and where its own levels pointed to a narrower gap. So a place that symmetry doesn't fix is usually taken from those bands, and is only rough.", "The change that spin–orbit coupling makes to the gap is from HSE06 made self-consistent with it.", "Coordinates of k are in the reciprocal axes of the conventional cell."], "structure": {"cell": {"a": 6.124}, "sites": [["Ta", "4a", 0, 0, 0], ["Rh", "4c", 0.25, 0.25, 0.25], ["Cu", "4d", 0.75, 0.75, 0.75], ["Ga", "4b", 0.5, 0.5, 0.5]], "relaxed_in": "r²SCAN", "starting_structure": "a calculated one from the Open Quantum Materials Database"}, "values": {"band_gap_eV": 0.41, "gap_type": "indirect", "valence_top_at": "near k = (0.4, 0.4, 0)", "conduction_bottom_at": "X", "least_direct_gap_eV": 1.48, "least_direct_gap_at": "near k = (0.73, 0.73, 0)", "band_gap_with_spin_orbit_eV": 0.34, "least_direct_gap_with_spin_orbit_eV": 1.37}, "ground_state": {"method": "r²SCAN", "program": "dft", "energy_above_hull_meV_per_atom": 100, "band_gap_eV": 0.08, "band_gap_with_spin_orbit_eV": 0.0, "magnetic_order": "none"}, "notes_on_the_results": {"notes": ["The remaining notes are on the crystal's structure and ground state.", "Spin–orbit coupling takes the ground state's density of states at the Fermi level from 0.00 to 0.05 per eV per atom."]}, "run_times": {"this_property": ["HSE06 single point with band energies, 2 runs (4 atoms): 8 s (4×4×4 k-mesh, bands at 2 k-points) and 13 s (7×7×7 k-mesh, bands at 4 k-points) on 16 vCPUs (AMD EPYC).", "HSE06+SOC single point with band energies (4 atoms, 4×4×4 k-mesh, bands at 2 k-points): 21 s on 16 vCPUs (AMD EPYC).", "Together these used 11 vCPU-minutes."]}}